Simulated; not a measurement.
{"title": "Os dissolved in TiC", "series": ["Guests in TiC, between the sites", "Guests in TiC, on the C site", "Guests in TiC, on the Ti site", "Os in conducting carbides, between the sites", "Os in conducting carbides, on a metal's site", "Os in conducting carbides, on a non-metal's site"], "method": "Plane-wave PAW DFT in our DFT code, in a neutral periodic cell of the ideal crystal, of fixed size, at 0 K, with no zero-point energy or spin–orbit coupling. The learned potentials PET-MAD-S 1.6 and PET-OMat-S 1.0 proposed starting structures, and give none of the values. r²SCAN relaxed them with quicker settings: a 2×2×2 k-mesh, a smearing of 0.2 eV, coarser grids, larger cores for a host's late metals, and plane waves that fade out around 390 eV. r²SCAN's energies are single points at those structures, on a 6×6×6 mesh (interpolated from a coarser one) with that cutoff at 570 eV and a search for lower electronic and magnetic states, and are extrapolated from a smearing of 0.1 eV to none. PBEsol, RPBE and optB86b-vdW gave single points on the coarse mesh, with spin only where r²SCAN has moments and with those structures stretched to each one's own lattice, and take r²SCAN's correction for the mesh.", "definitions": "A solution energy is that of putting one guest atom in the crystal, and is positive where that costs energy. The guest comes from hexagonal close-packed Os. A removed host atom goes to a reservoir at either of two limits. Each is where the host meets that pure element (hexagonal close-packed Ti; diamond) or, if that comes first, where the other element's vacancies cost nothing. Each method has its own limits, which are named as in r²SCAN. These are outer bounds, which ignore antisites, the host's other compounds and any that the guest would form. A relaxation volume is by how much the defect would swell a free crystal, from the cell's pressure. The strain energy is roughly what that swelling would take off the solution energy, and hasn't been taken off. A route's highest saddle includes the making of any vacancy, and so is its activation energy in equilibrium, along its easiest direction. Routes and sites that aren't listed aren't compared, and may be lower.", "known_errors": "These solution energies haven't been checked against measurements. Interstitials' barriers in compounds haven't been checked against measurements. In compounds, activation energies were on average 51% off the measured ones, and 9 of 10 were too high. That misses our mark for the values. In tests, a final mesh 1.6 times as dense moved 9 solution energies by 0.03 eV on average (0.9% of their size, and 0.06 eV at most). Cells of twice the size moved 15 solution energies by 0.05 eV on average (1.4% of their size, and 0.19 eV at most). VASP in our DFT code's place moved 9 solution energies by 0.01 eV on average (0.3% of their size, and 0.03 eV at most).", "doubts": ["Some of these results are doubtful; see the notes after them."], "host": {"name": "TiC", "structure": "rock salt", "space_group": "Fm-3m (225)", "r²SCAN lattice constants, Å": [4.328, 4.328, 4.328], "r²SCAN bulk modulus, GPa": 263, "supercell": "128 sites, at least 12.24 Å from their images", "formation energy, eV per atom": {"r²SCAN": -1.04, "PBEsol": -0.93, "RPBE": -0.88, "optB86b-vdW": -0.97}, "r²SCAN mean Bader charges, e": {"Ti": 1.79, "C": -1.79}, "r²SCAN chemical potentials, in eV from the pure elements'": {"Ti-rich (where C vacancies cost nothing)": {"Ti": -1.29, "C": -0.8}, "C-rich": {"Ti": -2.09, "C": 0.0}}}, "sites": {"on the Ti site": {"solution energy, eV": {"against pure Ti": {"r²SCAN": 3.33, "PBEsol": 3.04, "RPBE": 3.04, "optB86b-vdW": 3.15}, "Ti-rich (where C vacancies cost nothing)": {"r²SCAN": 2.04, "PBEsol": 1.86, "RPBE": 1.78, "optB86b-vdW": 2.08}, "C-rich": {"r²SCAN": 1.24, "PBEsol": 1.19, "RPBE": 1.28, "optB86b-vdW": 1.22}}, "agreement": "r²SCAN, PBEsol, RPBE and optB86b-vdW put its value against pure Ti from 3.04 to 3.33 eV, a spread of 9% of r²SCAN's value.", "in r²SCAN": {"guest's nearest atoms' distances, Å": {"C": [2.16, 2.16, 2.16, 2.16, 2.16, 2.16]}, "guest's Bader charge, e": 0.96, "guest's Bader volume, Å³": 13.2, "guest's moment, μB": 0.0, "relaxation volume, Å³": -1.7, "those distances in the perfect crystal, Å": {"C": [2.16, 2.16, 2.16, 2.16, 2.16, 2.16]}, "guest's distance from the site, Å": 0.0, "largest move of a host atom, Å": 0.02, "strain energy of the fixed cell, eV": 0.0, "atoms around the guest (x y z from it, Å)": "C -2.16 0.00 0.00; C 0.00 -2.16 0.00; C 0.00 0.00 -2.16; C 0.00 2.16 0.00; C 0.00 0.00 2.16; C 2.16 0.00 0.00; Ti -2.17 -2.17 0.00; Ti -2.17 0.00 -2.17; Ti 0.00 2.17 -2.17; Ti 0.00 -2.17 -2.17; Ti -2.17 2.17 0.00; Ti 2.17 -2.17 0.00; Ti 2.17 0.00 -2.17; Ti 0.00 -2.17 2.17; Ti -2.17 0.00 2.17; Ti 2.17 2.17 0.00; Ti 0.00 2.17 2.17; Ti 2.17 0.00 2.17"}}, "on the C site": {"solution energy, eV": {"against pure C": {"r²SCAN": 7.12, "PBEsol": 7.01, "RPBE": 6.62, "optB86b-vdW": 6.99}, "Ti-rich (where C vacancies cost nothing)": {"r²SCAN": 6.32, "PBEsol": 6.34, "RPBE": 6.12, "optB86b-vdW": 6.13}, "C-rich": {"r²SCAN": 7.12, "PBEsol": 7.01, "RPBE": 6.62, "optB86b-vdW": 6.99}}, "agreement": "r²SCAN, PBEsol, RPBE and optB86b-vdW put its value against pure C from 6.62 to 7.12 eV, a spread of 7% of r²SCAN's value.", "in r²SCAN": {"guest's nearest atoms' distances, Å": {"Ti": [2.23, 2.23, 2.23, 2.83, 2.83, 2.84, 2.84], "C": [2.29, 2.29, 2.29]}, "guest's Bader charge, e": -0.78, "guest's Bader volume, Å³": 18.1, "guest's moment, μB": 0.0, "relaxation volume, Å³": 16.7, "those distances in the perfect crystal, Å": {"Ti": [2.16, 2.16, 2.16, 2.16, 2.16, 2.16]}, "guest's distance from the site, Å": 0.89, "largest move of a host atom, Å": 0.43, "strain energy of the fixed cell, eV": 0.18, "atoms around the guest (x y z from it, Å)": "Ti 0.68 2.01 0.68; Ti 0.67 -0.68 -2.02; Ti -2.02 -0.68 0.67; C 0.54 1.57 -1.57; C -1.57 1.57 0.54; C -1.58 -0.55 -1.57; Ti -1.64 1.62 -1.64; Ti 0.50 -2.74 0.50; Ti 0.51 -0.51 2.74; Ti 2.74 -0.51 0.51; C 2.72 -0.54 -1.69; C 0.53 1.69 2.72; C 2.72 1.69 0.53; C -1.69 -0.54 2.72; C 0.53 -2.73 -1.69; C -1.69 -2.73 0.53"}}, "added, as an interstitial": {"solution energy, eV": {"r²SCAN": 8.89, "PBEsol": 8.6, "RPBE": 8.26, "optB86b-vdW": 8.71}, "agreement": "r²SCAN, PBEsol, RPBE and optB86b-vdW put it from 8.26 to 8.89 eV, a spread of 7% of r²SCAN's value.", "in r²SCAN": {"form": "The guest lies off the sites, 0.8 Å from the nearest. Empty or shared site: C (0.8 Å from the guest). An atom of C (2.1 Å from the guest) lies off the sites, 1.53 Å from an atom of C.", "guest's nearest atoms' distances, Å": {"C": [2.07, 2.35, 2.37, 2.39], "Ti": [2.26, 2.26, 2.32]}, "guest's Bader charge, e": -0.44, "guest's Bader volume, Å³": 16.6, "guest's moment, μB": 0.0, "relaxation volume, Å³": 22.3, "atoms around the guest (x y z from it, Å)": "C 1.33 -1.31 0.90; Ti -2.07 -0.59 -0.69; Ti 0.59 2.07 -0.68; Ti 0.32 -0.32 2.28; C -1.61 1.62 -0.54; C -1.68 -0.44 1.62; C 0.44 1.69 1.62; Ti 0.43 -2.68 -0.60; Ti 2.69 -0.43 -0.60; Ti 0.42 -0.41 -2.74; Ti -1.72 1.73 1.63; C 0.55 -2.42 1.63; C 2.43 -0.54 1.63; C -1.76 -2.64 -0.54; C 2.65 1.77 -0.54; C -1.78 -0.45 -2.73; C 0.46 1.78 -2.73", "strain energy of the fixed cell, eV": 0.32}}}, "compared": {"Ti-rich (where C vacancies cost nothing)": {"lowest of these sites": {"r²SCAN": "Ti site", "PBEsol": "Ti site", "RPBE": "Ti site", "optB86b-vdW": "Ti site"}, "each route's highest saddle over the guest on its lowest site, eV": {"as an interstitial": {"r²SCAN": 7.95, "PBEsol": 8.39, "RPBE": 7.72, "optB86b-vdW": 7.97}, "by Ti vacancies": {"r²SCAN": 10.8, "PBEsol": 10.46, "RPBE": 9.29, "optB86b-vdW": 10.82}, "by C vacancies": {"r²SCAN": 5.49, "PBEsol": 5.47, "RPBE": 5.31, "optB86b-vdW": 5.18}}, "lowest of these routes": {"r²SCAN": "by C vacancies", "PBEsol": "by C vacancies", "RPBE": "by C vacancies", "optB86b-vdW": "by C vacancies"}}, "C-rich": {"lowest of these sites": {"r²SCAN": "Ti site", "PBEsol": "Ti site", "RPBE": "Ti site", "optB86b-vdW": "Ti site"}, "each route's highest saddle over the guest on its lowest site, eV": {"as an interstitial": {"r²SCAN": 8.75, "PBEsol": 9.06, "RPBE": 8.22, "optB86b-vdW": 8.83}, "by Ti vacancies": {"r²SCAN": 10.0, "PBEsol": 9.8, "RPBE": 8.79, "optB86b-vdW": 9.96}, "by C vacancies": {"r²SCAN": 7.89, "PBEsol": 7.48, "RPBE": 6.81, "optB86b-vdW": 7.76}}, "lowest of these routes": {"r²SCAN": "by C vacancies", "PBEsol": "by C vacancies", "RPBE": "by C vacancies", "optB86b-vdW": "by C vacancies"}}}, "notes_on_the_results": {"doubts": ["The route by Ti vacancies has doubts, which its own record lists.", "The route by C vacancies has doubts, which its own record lists."]}, "run_times": ["r²SCAN relaxation of the perfect supercell, in our DFT code (128 atoms): 61 s on 16 vCPUs (AMD EPYC).", "r²SCAN single points at the full cutoff, on the fine mesh with a search for lower electronic states, and on the coarse mesh, in our DFT code (128 atoms): 1,262 s on 32 vCPUs (Intel Xeon).", "single points in PBEsol, RPBE, optB86b-vdW, in our DFT code (128 atoms): 660 s on 8 vCPUs (Intel Xeon).", "relaxations of a reference crystal or molecule in each functional, in our DFT code, 8 runs (2 to 8 atoms): 9 to 30 s each on 8 vCPUs (AMD EPYC).", "a search for single sites' forms with the learned potential PET-OMat-S 1.0, which only proposes structures, 2 runs (128 atoms): 85 to 176 s each on 4 vCPUs (AMD EPYC).", "r²SCAN relaxations of one site, in our DFT code, 2 runs (128 atoms): 214 to 1,042 s each on 8 vCPUs (AMD EPYC 9755).", "r²SCAN single points at the full cutoff, on the fine mesh with a search for lower electronic states, and on the coarse mesh, in our DFT code, 6 runs (128 to 129 atoms): 35 to 46 s each on one H100.", "single points in PBEsol, RPBE, optB86b-vdW, in our DFT code, 3 runs (128 to 129 atoms): 11 to 24 s each on one H100.", "a search for forms and paths with the learned potential PET-OMat-S 1.0, which only proposes structures (129 atoms): 1,039 s on 8 vCPUs (Intel Xeon).", "a stretch of the search for the lowest path, which is many r²SCAN relaxations and elastic bands, in our DFT code (129 atoms): 455 s on one H100."]}